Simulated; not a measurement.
{"formula": "C2H8CaO6P2", "space_group": "C2/c", "property": "Bader charges", "method": {"name": "r²SCAN+rVV10, with Bader's analysis of the density", "program": "our DFT code", "known_error": "In our tests on over 100 crystals, our DFT code's and VASP's mean charges of an element differed by 0.01 e in the median, and by about 0.3 e at most, in perchlorates, where our DFT code's match a calculation with all the electrons."}, "notes": ["Sites are numbered by element in the order of the structure's list, and are given only where an element's atoms differ by 0.05 e or more.", "A Bader charge is not an oxidation state: in a salt it's usually smaller, and in an alloy it also counts how the atoms share the space.", "Our own script averages the atoms' charges, and gives any maximum of the density on a bond between two like atoms of a non-metal or metalloid to those atoms.", "The remaining notes are on the crystal's structure and ground state.", "The gap in r²SCAN+rVV10 is typically 20 to 30% too narrow, by our tests."], "values": {"mean_charges_e": {"Ca": 1.68, "H": 0.21, "C": -0.75, "P": 3.68, "O": -1.54}, "charges_of_unlike_sites_e": {"H1": 0.66, "H2": 0.07, "H3": 0.06, "H4": 0.05, "O1": -1.57, "O2": -1.55, "O3": -1.49}, "mean_basin_volumes_Å3": {"Ca": 12.0, "H": 5.3, "C": 12.6, "P": 3.4, "O": 16.7}}, "structure": {"cell": {"a": 19.898, "b": 5.556, "c": 7.246, "beta": 108.25}, "sites": [["Ca", "4e", 0, 0.127, 0.25], ["H", "8f", 0.1021, 0.2922, 0.6336], ["H", "8f", 0.1797, 0.3183, 0.2742], ["H", "8f", 0.1986, 0.0864, 0.1309], ["H", "8f", 0.2269, 0.3851, 0.1071], ["C", "8f", 0.1851, 0.2763, 0.1327], ["P", "8f", 0.103, 0.3263, 0.9459], ["O", "8f", 0.0448, 0.1809, 0.9861], ["O", "8f", 0.0875, 0.4057, 0.4186], ["O", "8f", 0.1172, 0.2087, 0.7627]], "relaxed_in": "r²SCAN+rVV10", "starting_structure": "a calculated one from the Materials Project"}, "ground_state": {"method": "r²SCAN+rVV10", "program": "our DFT code", "energy_above_hull_meV_per_atom": 22, "magnetic_order": "none"}, "notes_on_the_results": {"notes": ["The basins leave out 2% of the cell, where the density is under 0.001 electrons per bohr³."]}, "run_times": {"this_property": ["Our DFT code, r²SCAN+rVV10 single point with Bader charges (38 atoms, 135 k-points): 19 s on 16 vCPUs (AMD EPYC)."]}}